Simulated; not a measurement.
{"formula": "MgRhGe4", "space_group": "I4/mcm", "property": "orbital make-up of the electronic states", "method": {"name": "r²SCAN, with Löwdin's projections of the states", "program": "our DFT code", "known_error": "In our tests on 61 crystals, our DFT code and VASP agreed within 0.05 eV on a centre and 1 point on a share nine times in ten, but another choice of orbitals often changes a share by 10 to 60% of itself, and typically moves a centre by 0.1 eV, or by 0.3 for an early metal's d and 0.7 for a metal's p."}, "notes": ["Our DFT code projects the states on free atoms' orbitals, made orthogonal by Löwdin's method, and our own script averages over energy, so counts and shares are approximate.", "A shell's centre is the mean energy of the middle 80% of its filled states, over all its element's atoms, and its marks are the means around their 10% and 90% points. Its count includes its share of the bonds, so a formally empty shell has one too.", "Energies are from the Fermi level, and states are counted down to −12 eV, or −17 for Ge 4s and Ge 4p. A shell may have gaps between its marks, so its centre is a mean and needn't be a level. Weight in a distant band can pull a mark far out, and the centre too.", "Densities of states are of both spins, and are converged to about 5%, except beside narrow peaks and in dips. Those at the Fermi level are averaged over about 0.1 eV, so beside a steep edge they take in its tail.", "The rest of the states lies in shells that aren't named, such as most elements' outer s, or in no orbital, as between the atoms. Most metals' empty p shells aren't projected on, so their neighbours' counts and shares take in part of that weight."], "structure": {"cell": {"a": 6.177, "c": 11.105}, "sites": [["Mg", "4c", 0, 0, 0], ["Rh", "4a", 0, 0, 0.25], ["Ge", "16l", 0.1473, 0.6473, 0.147]], "relaxed_in": "r²SCAN", "starting_structure": "a calculated one from the Alexandria database"}, "values": {"filled_shells": {"Rh 4d": {"electrons_per_atom": 8.4, "centre_eV": -3.68, "lower_mark_eV": -6.0, "upper_mark_eV": -1.8}, "Ge 4s": {"electrons_per_atom": 1.6, "centre_eV": -8.51, "lower_mark_eV": -12.1, "upper_mark_eV": -2.7}, "Ge 4p": {"electrons_per_atom": 2.7, "centre_eV": -3.98, "lower_mark_eV": -9.4, "upper_mark_eV": -1.1}}, "states_at_the_fermi_level_per_eV_per_atom": 0.31, "mean_states_per_eV_per_atom_in_ranges_from_the_fermi_level": {"−1.5 to 0 eV": 0.29, "−0.3 to 0 eV": 0.26, "0 to 0.3 eV": 0.38, "0 to 1.5 eV": 0.42}, "shares_at_the_fermi_level_percent": {"Ge 4p": 51, "Rh 4d": 24, "Ge 4s": 18, "the rest": 8}, "states_at_the_fermi_level_per_eV_per_atom_of_its_element": {"Rh 4d": 0.44, "Ge 4s": 0.081, "Ge 4p": 0.24}}, "ground_state": {"method": "r²SCAN", "program": "our DFT code", "energy_above_hull_meV_per_atom": 161, "magnetic_order": "none"}, "notes_on_the_results": {"notes": ["Within 1.5 eV of the Fermi level the density of states, per eV and atom and averaged over about 0.1 eV, is highest (0.53) at +1.20 eV. Within 1.5 eV of the Fermi level it is lowest (0.22) at −0.75 eV."]}, "run_times": {"this_property": ["Our DFT code, r²SCAN single point with density of states (12 atoms, 7×7×7 k-mesh, 12×12×12 k-mesh for the density of states): 16 s on 16 vCPUs (AMD EPYC)."]}}